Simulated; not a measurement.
{"formula": "Cr2RuIr9", "space_group": "P4/mmm", "property": "orbital make-up of the electronic states", "method": {"name": "r²SCAN, with Löwdin's projections of the states", "program": "our DFT code", "known_error": "In our tests on 61 crystals, our DFT code and VASP agreed within 0.05 eV on a centre and 1 point on a share nine times in ten, but another choice of orbitals often changes a share by 10 to 60% of itself, and typically moves a centre by 0.1 eV, or by 0.3 for an early metal's d and 0.7 for a metal's p."}, "notes": ["Our DFT code projects the states on free atoms' orbitals, made orthogonal by Löwdin's method, and our own script averages over energy, so counts and shares are approximate.", "A shell's centre is the mean energy of the middle 80% of its filled states, over all its element's atoms, and its marks are the means around their 10% and 90% points. Its count includes its share of the bonds, so a formally empty shell has one too.", "Energies are from the Fermi level, and states are counted down to −12 eV, or −17 for Cr 3d. A shell may have gaps between its marks, so its centre is a mean and needn't be a level. Weight in a distant band can pull a mark far out, and the centre too.", "Densities of states are of both spins, and are converged to about 5%, except beside narrow peaks and in dips. Those at the Fermi level are averaged over about 0.1 eV, so beside a steep edge they take in its tail.", "The rest of the states lies in shells that aren't named, such as most elements' outer s, or in no orbital, as between the atoms. Most metals' empty p shells aren't projected on, so their neighbours' counts and shares take in part of that weight.", "These states are calculated without spin–orbit coupling, which would split Ir 5d.", "The remaining notes are on the crystal's structure and ground state.", "r²SCAN puts the magnetic metals Cr, Fe and Co too low in energy beside many of their compounds, so one that has been made can seem unstable, most of all where that element is among its competing phases.", "r²SCAN can give a metal moments that are too large, or that the real one lacks, and can choose the wrong order."], "structure": {"cell": {"a": 3.813, "c": 11.469}, "sites": [["Cr", "2g", 0, 0, 0.337], ["Ru", "1a", 0, 0, 0], ["Ir", "1c", 0.5, 0.5, 0], ["Ir", "2e", 0, 0.5, 0.5], ["Ir", "2h", 0.5, 0.5, 0.3333], ["Ir", "4i", 0, 0.5, 0.1665]], "relaxed_in": "r²SCAN", "starting_structure": "a calculated one from the Alexandria database"}, "values": {"filled_shells": {"Cr 3d": {"electrons_per_atom": 5.0, "centre_eV": -2.48, "lower_mark_eV": -5.7, "upper_mark_eV": -0.6}, "Ru 4d": {"electrons_per_atom": 7.2, "centre_eV": -3.46, "lower_mark_eV": -6.7, "upper_mark_eV": -0.7}, "Ir 5d": {"electrons_per_atom": 7.8, "centre_eV": -3.81, "lower_mark_eV": -6.5, "upper_mark_eV": -1.0}}, "states_at_the_fermi_level_per_eV_per_atom": 0.76, "mean_states_per_eV_per_atom_in_ranges_from_the_fermi_level": {"−1.5 to 0 eV": 0.97, "−0.3 to 0 eV": 0.73, "0 to 0.3 eV": 0.71, "0 to 1.5 eV": 0.93}, "shares_at_the_fermi_level_percent": {"Ir 5d": 65, "Cr 3d": 17, "Ru 4d": 12, "the rest": 7}, "states_at_the_fermi_level_per_eV_per_atom_of_its_element": {"Cr 3d": 0.75, "Ru 4d": 1.06, "Ir 5d": 0.66}}, "ground_state": {"method": "r²SCAN", "program": "our DFT code", "energy_above_hull_meV_per_atom": 5, "magnetic_order": "antiferromagnetic"}, "notes_on_the_results": {"notes": ["Within 1.5 eV of the Fermi level the density of states, per eV and atom and averaged over about 0.1 eV, is highest (1.30) at −1.45 eV. Within 1.5 eV of the Fermi level it is lowest (0.70) at +0.20 eV."]}, "run_times": {"this_property": ["Our DFT code, r²SCAN single point with density of states (24 atoms, 243 k-points, 867-point k-mesh for the density of states, spin-polarised): 2.2 min on 16 vCPUs (AMD EPYC)."]}}